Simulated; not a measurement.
{"formula": "NaTl2VCl6", "space_group": "C2/m", "property": "magnetic ground state among collinear orders", "method": {"name": "r²SCAN+U+rVV10 (U = 1 eV on V)", "program": "dft", "known_error": "On oxides and halides with a U in our tests, it told rightly whether a magnet has a net moment or is an antiferromagnet in 158 of 184, missed measured ordered moments by 0.3 μB on average, and gave an order to 10 of 11 that really have none. Its competing phases and elements may have used any of our builds. Put on one zero, their energies agreed within 0.13 meV per atom in nine of ten, but about one magnetic run in fifty ended in another state."}, "notes": ["The moments are spins alone, and a site's is that within a sphere whose radius is about 0.4 of its atom's shortest bond.", "The values with spin–orbit coupling rest on a further run, with no atom moved and the spins started along c. All the others leave it out.", "In our tests on five chlorides and bromides, the gap in r²SCAN with a U was up to 1.5 eV too narrow.", "With a U, an order of the d orbitals can distort a crystal far more than it really does."], "caution": "Some of these results are doubtful; see the notes after them.", "structure": {"cell": {"a": 11.993, "b": 6.884, "c": 6.526, "beta": 90.65}, "sites": [["Na", "2a", 0, 0, 0], ["Tl", "4i", 0.3326, 0, 0.6712], ["V", "2c", 0, 0, 0.5], ["Cl", "4i", 0.1633, 0, 0.2893], ["Cl", "8j", 0.0813, 0.2453, 0.7127]], "relaxed_in": "r²SCAN+U+rVV10 (U = 1 eV on V)", "starting_structure": "a calculated one, made by putting other elements into a structure from the Materials Project or the Crystallography Open Database and relaxing it with the learned potential PET-OMat"}, "values": {"magnetic_order": "antiferromagnetic", "kind_of_order_is_decided_in_this_method": true, "net_moment_μB_per_formula_unit": 0.0, "site_moments_μB": {"V": [1.74, -1.74]}, "with_spin_orbit": {"sizes_of_spin_moments_μB": {"V": 1.74}}, "without_it_on_the_same_k_points": {"sizes_of_spin_moments_μB": {"V": 1.74}}, "list_of_orders": [{"order": "the ground state's order (spins opposed in all of the V–V pairs at 6.53 Å, none at 6.88 Å and all at 6.91 Å)", "energy_meV_per_magnetic_atom": -1.3}, {"order": "spins opposed in all of the V–V pairs at 6.53 Å, all at 6.88 Å and half at 6.91 Å", "energy_meV_per_magnetic_atom": -1.1}, {"order": "spins opposed in none of the V–V pairs at 6.53 Å, none at 6.88 Å and all at 6.91 Å", "energy_meV_per_magnetic_atom": -0.8}, {"order": "spins opposed in none of the V–V pairs at 6.53 Å, all at 6.88 Å and half at 6.91 Å", "energy_meV_per_magnetic_atom": -0.6}, {"order": "parallel spins", "energy_meV_per_magnetic_atom": 0}]}, "ground_state": {"method": "r²SCAN+U+rVV10", "program": "dft", "energy_above_hull_meV_per_atom": 19}, "notes_on_the_results": {"notes": ["By their coarse meshes of k-points, the list's energies can be several meV off.", "The crystal's relaxation began in space group P-3m1 with 10 atoms in the primitive cell, and didn't keep that symmetry.", "The crystal lies 19 meV per atom above another structure of this formula, one from Alexandria in space group R-3.", "Spins are opposed in all of the V–V pairs at 6.53 Å and in none at 6.88 Å. With its spins parallel, the net moment is 2.00 μB per formula unit, which counts the spin outside the spheres too.", "This is the lowest state found from seven collinear starts. The list's distances and energies, per V, are from rougher runs with fewer k-points, on the structure relaxed from parallel spins. With the full k-points, and relaxed only where that promised a gain, this state lies 1.3 meV per V below parallel spins. Relaxing this order promised next to no gain, so its structure is the one to which the parallel start relaxed. The list leaves out further states, from −0.4 up.", "The electrons with a U may settle in several states, and this is the lowest that a search found in this cell. The orbitals with a U have less symmetry than the starting structure, and the atoms were free to follow. A run that starts from free atoms' orbitals, with high parallel spins, ends instead in a metal. That lies 37 meV per atom above the lowest state that a search of the orbitals finds, with both on a starting guess that a learned potential had relaxed and DFT hadn't."]}}